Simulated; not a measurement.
{"step": "CH2CH* + O* → C2H2* + OH*", "face": "Ru(0001)", "about": "Part of a network of reactions for the thermal atomic layer deposition of Ru on itself. The slab was cut from the crystal at rev-vdW-DF2's lattice (a = 2.711, c = 4.276 Å), and is 6.4 Å thick, with its lowest 50% of atoms held. In rev-vdW-DF2's tests of this slab with Cl, CO and an adatom, a finer k-mesh than the energies' moved an energy of adsorption by up to 0.01 eV (0.5%), a wider cell (where the site was the same) by 0.01 eV (0.6%), and more held layers by 0.07 eV (3.3%), where the percentages are of those energies' mean size.", "method": "Plane-wave PAW DFT in our DFT code. rev-vdW-DF2 made the structures and vibrations, from starts that learned potentials proposed, and r²SCAN+rVV10, optB88-vdW and RPBE are single points on those structures. optB88-vdW is close kin to rev-vdW-DF2, so their agreement shows little, and RPBE has no dispersion, so it binds large fragments too weakly. A star marks what is adsorbed. Each fragment is alone in its cell on a clean face, where a film that grows is crowded and rough. Energies are electronic, with no zero-point energy unless they say so. The slab is Ru64, with its lowest 32 atoms held, in a cell of 1.02 nm² by 22.5 Å, with a dipole correction. Its k-mesh is 2×2 shifted for structures and 3×3 shifted for energies, which are extrapolated from a Gaussian smearing of 0.2 eV. Each energy had a search for lower electronic states. rev-vdW-DF2's also tested for a magnet, and the other methods have spin only where it found one. Wavenumbers are with the slab held still, so by the reduced mass the stretch of a bond to one of its atoms is too low, by up to about half where that atom is much the lighter. Reactants and products are each at their lowest found, and apart, from runs that aren't among those timed here. Atoms count as bonded within 1.22 times the sum of their covalent radii plus 0.1 Å, and hollows of different stacking aren't told apart.", "search": "The learned potential PET-MAD began 18 scans and 40 guesses with the bonds half made, and refined the lowest, which it also tried at 24 other places. Another learned potential climbed from 32 copies of the lowest tops. DFT tried 2 of the lowest paths, and a lower one may exist. Moves between sites and conformers are taken to be faster than the step. One calculator jumped between all these structures, which is the likely cause of any warning on its trajectory's energy.", "known_errors": ["Against 15 barriers of small molecules on Ru, Rh, Ir and NiAl, derived from measurements (three are those of functionals that match molecular beams, one of them RPBE), the mean absolute error was 0.41 eV (46% of the mean size) in rev-vdW-DF2, 0.50 (55%) in r²SCAN+rVV10, 0.35 (39%) in optB88-vdW and 0.16 (18%) in RPBE. On average rev-vdW-DF2 put the 7 from the gas 0.56 eV (77%) too low, the 5 splittings on the surface 0.29 eV (31%) too low and the 3 recombinations 0.28 eV (22%) too high. In rev-vdW-DF2, 29 differences between them of over 0.2 eV (0.87 on average) were 58% off, and 86% had the right sign. So rev-vdW-DF2 missed our pass mark (0.2 eV and 25%, with differences under 50% off and 85% right in sign). RPBE met it. Trends between faces are barely tested. No measured case had a halogen, a precursor or a large ligand, or was on Mo or a silicide.", "A random 162 steps were searched again on PET-MAD alone, about three times as hard and from another seed. In rev-vdW-DF2 its top was over 0.1 eV lower (about 14% of a typical barrier) in 24, and that much higher in 11. Only 10 of the lower ones were converged saddles that lead to the products, and those were at most 0.5 eV lower.", "As a test of the program alone, VASP made r²SCAN+rVV10 single points on the same structures for 1099 steps of smaller fragments without spin. Its barriers differed from our DFT code's by a mean 0.004 eV (0.6% of their mean size), and by at most 0.03."], "outcome": "The top is a saddle that was converged on DFT's forces, with a negative curvature along its mode. DFT relaxations from its two sides gave the structures before and after it. Those could stop at 0.05 eV/Å, so either may be a shelf and no true minimum.", "top_above_the_reactants_eV": {"rev-vdW-DF2": 1.34, "r²SCAN+rVV10": 1.45, "optB88-vdW": 1.39, "RPBE": 1.37, "range": "0.11 eV, 8% of their mean size (0.11 eV without RPBE)"}, "reaction_energy_eV": {"rev-vdW-DF2": 0.18, "r²SCAN+rVV10": 0.22, "optB88-vdW": 0.25, "RPBE": 0.23, "range": "0.07 eV, 32% of their mean size (0.07 eV without RPBE)", "signs": "agree"}, "rates": {"about": "By transition-state theory, at kT/h over the highest in free energy of the top and the two sides, with no tunnelling, diffusion or count of equivalent paths. Where two fragments meet, a constant is per site, and is to be multiplied by both coverages. The adsorbate's atoms vibrate harmonically on a rigid slab, with imaginary modes and those under 50 cm⁻¹ raised to that, which understates the entropy of what is loosely bound.", "°C": [200, 300, 400], "forward": {"rev-vdW-DF2_zero_point_change_to_the_top_eV": -0.12, "rev-vdW-DF2_prefactor_over_the_top_at_300_°C_per_s": "7.6e+12", "log10_rate_constant_per_s": {"rev-vdW-DF2": [-0.2, 2.2, 3.8], "r²SCAN+rVV10": [-1.3, 1.2, 3.0], "optB88-vdW": [-0.7, 1.7, 3.4], "RPBE": [-0.5, 1.9, 3.5], "range": [1.1, 1.0, 0.8], "range_without_RPBE": [1.1, 1.0, 0.8]}}, "backward": {"rev-vdW-DF2_zero_point_change_to_the_top_eV": -0.1, "rev-vdW-DF2_prefactor_over_the_top_at_300_°C_per_s": "3.1e+12", "log10_rate_constant_per_s": {"rev-vdW-DF2": [1.2, 3.2, 4.6], "r²SCAN+rVV10": [0.4, 2.5, 4.0], "optB88-vdW": [1.4, 3.3, 4.7], "RPBE": [1.3, 3.3, 4.6], "range": [1.0, 0.8, 0.7], "range_without_RPBE": [1.0, 0.8, 0.7]}}}, "in_rev-vdW-DF2": {"apart": {"CH2CH*": "C to 3 Ru; H to 1 Ru; C to 1 Ru", "O*": "O to 3 Ru", "C2H2*": "C to 3 Ru (×2)", "OH*": "O to 3 Ru"}, "along_the_path": {"before": {"eV_against_the_top_on_the_structures_mesh": -1.16, "parting_C3–H5_Å": 1.09, "forming_H5–O6_Å": 3.16, "bonded": "C to 3 Ru; H to 1 Ru; C to 1 Ru; O to 3 Ru"}, "top": {"eV_against_the_top_on_the_structures_mesh": 0.0, "parting_C3–H5_Å": 1.5, "forming_H5–O6_Å": 1.29, "bonded": "C to 2 Ru (×2); H to 1 Ru; O to 3 Ru"}, "after": {"eV_against_the_top_on_the_structures_mesh": -0.85, "parting_C3–H5_Å": 2.97, "forming_H5–O6_Å": 0.97, "bonded": "C to 2 Ru (×2); O to 3 Ru"}}, "at_the_top": {"bonds_to_the_slab_Å": {"C1–Ru(s)": [2.04, 2.23], "C3–Ru(s)": [2.15, 2.23], "H5–Ru(s)": [1.87], "O6–Ru(s)": [2.06, 2.1, 2.15]}, "own_bonds_Å": {"C1–H2": 1.1, "C1–C3": 1.42, "C3–H4": 1.1}, "bader_charge_e": -1.13, "bader_charges_e": {"C1": -0.31, "H2": 0.06, "C3": -0.39, "H4": 0.06, "H5": 0.37, "O6": -0.92}, "work_function_eV": {"clean": 5.3, "with_it": 4.93}, "d_band_centre_of_the_bonded_atoms_when_clean_eV": -1.46, "largest_move_of_a_slab_atom_Å": 0.1, "wavenumbers_cm-1": "1539i 222 251 302 318 371 431 487 546 709 806 913 989 1127 1160 1441 2982 3001", "structure_Å": "C1 0.00 0.00 1.72; H2 0.64 0.36 2.54; C3 -0.72 -1.22 1.80; H4 -0.62 -1.92 2.64; H5 -2.18 -0.90 1.82; O6 -3.34 -0.51 1.39; Ru(s) 0.71 -1.36 0.10; Ru(s) -0.55 1.04 0.05; Ru(s) -1.93 -1.41 0.04; Ru(s) -4.72 -1.38 0.07; Ru(s) -3.32 1.06 0.06"}}, "run_times": ["a search for a fragment's poses with the learned potential PET-MAD (69 atoms): 98 s on 16 vCPUs (AMD EPYC).", "a search for a step's saddles with the learned potential PET-MAD (70 atoms): 1,076 s on 16 vCPUs (AMD EPYC).", "rev-vdW-DF2 search for a saddle and its ends in our DFT code, with the learned potential PET-MAD choosing the steps (70 atoms): 484 s on 16 vCPUs (AMD EPYC).", "rev-vdW-DF2 relaxation of a slab in our DFT code (64 atoms): 29 s on 16 vCPUs (AMD EPYC).", "rev-vdW-DF2 single point on a slab in our DFT code, with a search for lower electronic states, 3 runs (64 to 70 atoms): 16 to 310 s each on 16 vCPUs (AMD EPYC).", "r²SCAN+rVV10 single point on a slab in our DFT code, with a search for lower electronic states, 2 runs (64 to 70 atoms): 116 to 130 s each on 16 vCPUs (AMD EPYC).", "optB88-vdW single point on a slab in our DFT code, with a search for lower electronic states, 2 runs (64 to 70 atoms): 32 to 42 s each on 16 vCPUs (AMD EPYC).", "RPBE single point on a slab in our DFT code, with a search for lower electronic states, 2 runs (64 to 70 atoms): 24 to 30 s each on 16 vCPUs (AMD EPYC).", "searches for saddles and their ends with a learned potential, and not DFT (70 atoms): 14 s on one shared H100.", "rev-vdW-DF2 force constants of an adsorbate by finite differences in our DFT code (70 atoms): 346 s on 16 vCPUs (AMD EPYC)."]}